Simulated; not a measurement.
{"formula": "Cu3P4S3Br3", "space_group": "Pnma", "property": "point defect", "of": {"defect": "Br vacancy", "site": ["Br", "8d", 0.1959, 0.0488, 0.836]}, "method": {"name": "HSE06 supercell at one k-point, with the atoms held where r²SCAN left them after a search in PBEsol, and corrected for its size", "program": "VASP 6.6.1, with our DFT code for the band gap and the permittivities, and pydefect 0.10.1 for the correction", "known_error": "Seven anion vacancies' levels were 0.5 eV from measured ones on average."}, "notes": ["Only the nearest neighbours are listed, so longer bonds may be left out.", "The remaining notes are on the crystal's structure and ground state.", "r²SCAN binds monovalent Cu in halides too weakly against divalent Cu and the metal, by 0.3 to 0.5 eV for each Cu atom in our tests against measurement. So it makes the real CuCl, CuBr and CuI unstable, and halides with less Cu too stable.", "r²SCAN puts Cu's and Ag's filled d levels too high, so such a compound's gap is typically 0.6 to 1.1 eV too narrow, and can close."], "caution": "Some of these results are doubtful; see the notes after them.", "values": {"host_band_gap_eV": 2.71, "stable_charges": null, "transition_levels": [{"charges": "+1/-1", "above_valence_band_eV": null, "below_conduction_band_eV": null}]}, "structure": {"cell": {"a": 18.899, "b": 9.852, "c": 6.611}, "sites": [["Cu", "4c", 0.1335, 0.25, -0.0224], ["Cu", "8d", 0.1843, 0.0172, 0.4688], ["P", "4c", 0.0232, 0.25, 0.8982], ["P", "4c", 0.3508, 0.25, 0.5622], ["P", "8d", 0.1147, 0.6345, 0.3373], ["S", "4c", 0.4415, 0.25, 0.3818], ["S", "8d", 0.0086, 0.5856, 0.2837], ["Br", "4c", 0.1566, 0.25, 0.3414], ["Br", "8d", 0.1959, 0.0488, 0.836]], "relaxed_in": "r²SCAN", "starting_structure": "a calculated one from the Materials Project"}, "ground_state": {"method": "r²SCAN", "program": "our DFT code", "energy_above_hull_meV_per_atom": 14, "magnetic_order": "none"}, "notes_on_the_results": {"notes": ["Charges from +3 to −1 were calculated, in a supercell of 104 atoms whose images lie 11.9 Å apart. There, at one mean-value k-point, away from Γ, VASP relaxed 16 defect structures with PBEsol, and then, with r²SCAN, the best at each charge that the defect held. A relaxation stops, often at its first step in the second functional, once it is predicted to gain under 4 meV more in the first or 8 meV in the second, and that gain is counted. One that runs out of steps may have up to 50 meV left. The size correction (after Kumagai and Oba) uses a static permittivity of 5.8 to 7.4 by axis. Of two sites it is on the one that is lowest at a charge of +1, by 0.00 eV in PBEsol. Its other charges were started only there, and on another site its levels may differ.", "VASP then ran HSE06 on three of the defect's structures and on the perfect cell, with the atoms held. Those are the states that were stable in r²SCAN or might become so, and the hybrid hasn't tested any other charge. The valence-band top is the perfect cell's highest level, moved by r²SCAN's step from its k-point to the true top, and the gap of 2.7 eV is HSE06's by our DFT code.", "As the Fermi level rises through the gap, the defect's charge seems to go from +1 to −1. (+1/−1) isn't settled: at a charge of 0, no state was found that holds its electron, but with a calculated band mass of 1.9 free-electron masses that would be bound too tightly for a hydrogen-like model. Whatever that state's energy, the charges +1 and −1 cross 2.10 eV above the valence-band top and 0.61 eV below the conduction-band bottom, so the donor level is at least that deep. The charge of −1 may not be stable at all, since the state at a charge of 0 may lie lower.", "Counting from the valence-band top, the study from r²SCAN's energies, in the same gap, has (+1/−1) at 1.86 eV.", "At a charge of +1, its 3 nearest Cu (at first 2.46 to 2.51 Å away) move about 0.65 Å outwards. At a charge of −1, one Cu atom nearby moves 1.5 Å towards the site, and then has 1 P at 2.30 Å and 2 Cu at 2.42 Å, while 2 other Cu atoms move 0.8 to 1.0 Å towards the site.", "These further numbers aren't settled. By HSE06's own states, at +1, 0 and −1, (+1/0) lies 0.24 eV inside the conduction band.", "HSE06 often makes so wide a gap too narrow, by a few tenths of an eV or, in the widest, by over 2 eV, so levels may lie further from one edge or both than is given, and one just inside the true gap may be missed."]}, "run_times": {"this_property": ["Our DFT code, r²SCAN single point (52 atoms, 8 k-points): 27 s on 4 vCPUs (AMD EPYC).", "Our DFT code, HSE06 single point with band energies (52 atoms, 4 k-points, bands at 1 k-point): 3.5 min on 32 vCPUs (AMD EPYC).", "Our DFT code, r²SCAN single point with band energies (52 atoms, 30 k-points, bands at 4 k-points): 26 s on 16 vCPUs (AMD EPYC).", "Our DFT code, r²SCAN DFPT Γ-point phonons, permittivity and Born charges with their ground state (52 atoms, 12 k-points, further k-points of its own for the field's response): 5.8 min on 16 vCPUs (AMD EPYC).", "pydefect, finite-size charge corrections, 17 runs: 2 to 3 s each on 4 vCPUs (AMD EPYC), summing to 48 s.", "Its runs, timed or not, include those on the perfect crystal, and the semilocal search for the defect's structures."]}}